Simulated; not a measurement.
{"formula": "Cs2ZrF6", "space_group": "P-3m1", "property": "effective masses", "method": {"name": "r²SCAN without spin–orbit coupling or phonons, as the bare bands' conductivity masses, averaged over each edge's carriers at 300 K", "program": "The DFT code and BoltzTraP2 26.3.1"}, "notes": ["A carrier's mass is the harmonic mean over directions.", "The distance to the next band is the least at one k-point, among the states within 0.1 eV of the edge.", "Coordinates of k are in the reciprocal axes of the conventional cell.", "The remaining notes are on the crystal's structure and ground state.", "The gap of a halide in r²SCAN is typically 25 to 35% too narrow, by our tests."], "caution": "Some of these results are doubtful; see the notes after them.", "structure": {"cell": {"a": 6.4, "c": 4.977}, "sites": [["Cs", "2d", "1/3", "2/3", 0.3023], ["Zr", "1a", 0, 0, 0], ["F", "6i", 0.1521, 0.8479, 0.7771]], "relaxed_in": "r²SCAN", "starting_structure": "a measured one from the Crystallography Open Database"}, "values": {"electron_mass_mₑ": 10, "electron_masses_by_direction_mₑ": {"in the ab plane": 13, "along c": 7.1}, "electron_density_of_states_mass_mₑ": 10, "effective_density_of_conduction_states_at_300_K_per_cm3": 8.5e+20, "conduction_bottom_at": "Γ", "distance_to_the_next_conduction_band_eV": 0.0, "hole_mass_mₑ": 29, "hole_masses_by_direction_mₑ": {"in the ab plane": 30, "along c": 27}, "hole_density_of_states_mass_mₑ": 43, "effective_density_of_valence_states_at_300_K_per_cm3": 7.1e+21, "valence_top_at": "near k = (0, 0, 0.24)", "distance_to_the_next_valence_band_eV": 0.0}, "ground_state": {"method": "r²SCAN", "program": "dft", "energy_above_hull_meV_per_atom": 0, "magnetic_order": "none"}, "notes_on_the_results": {"notes": ["Two bands meet at the valence top.", "The remaining notes are on the crystal's structure and ground state.", "Learned potentials relaxed some other structures of this formula and put them higher, and DFT didn't calculate them, so one may still be lower."], "on_the_method": {"known_error": "We have no test on bands as narrow as its electrons' and holes', whose masses depend strongly on the functional, and whose real carriers often hop as small polarons."}}, "run_times": {"this_property": ["r²SCAN single point with band energies, 3 runs (9 atoms, 60 k-points): from 6 s (bands at 1 k-point) to 10 s (bands at 64 k-points) on 4 vCPUs (AMD EPYC), summing to 26 s.", "r²SCAN single point with band energies, 2 runs (9 atoms, 60 k-points, bands at 320 k-points): 11 to 13 s each on 16 vCPUs (AMD EPYC).", "BoltzTraP2, band interpolation and Boltzmann transport (9 atoms, 11 bands, 77 irreducible k-points): 6 s on 4 vCPUs (AMD EPYC).", "Together these used 8.5 vCPU-minutes."]}}